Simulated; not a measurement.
{"formula": "TlIBr4", "space_group": "C2/c", "property": "orbital make-up of the electronic states", "method": {"name": "r²SCAN+rVV10, with Löwdin's projections of the states", "program": "our DFT code", "known_error": "In our tests on 61 crystals, our DFT code and VASP agreed within 0.05 eV on a centre and 1 point on a share nine times in ten, but another choice of orbitals often changes a share by 10 to 60% of itself, and typically moves a centre by 0.1 eV, or by 0.3 for an early metal's d and 0.7 for a metal's p."}, "notes": ["Our DFT code projects the states on free atoms' orbitals, made orthogonal by Löwdin's method, and our own script averages over energy, so counts and shares are approximate.", "A shell's centre is the mean energy of the middle 80% of its filled states, over all its element's atoms, and its marks are the means around their 10% and 90% points. Its count includes its share of the bonds, so a formally empty shell has one too.", "Energies are from the valence-band top, and states are counted down to −17 eV. A shell may have gaps between its marks, so its centre is a mean and needn't be a level. Weight in a distant band can pull a mark far out, and the centre too.", "The shares of the highest filled and the lowest empty state are means over any states that are degenerate with them. Those within 0.3 eV can differ, since a flatter band nearby can outweigh that state.", "The rest of the states lies in shells that aren't named, such as most elements' outer s, or in no orbital, as between the atoms.", "These states are calculated without spin–orbit coupling, which would split Br 4p, I 5p and Tl 6p.", "The remaining notes are on the crystal's structure and ground state.", "The gap of a halide in r²SCAN+rVV10 is typically 25 to 35% too narrow, by our tests."], "caution": "The crystal's structure or ground state is in some doubt; see the notes after the results.", "structure": {"cell": {"a": 7.454, "b": 18.619, "c": 6.864, "beta": 93.91}, "sites": [["Tl", "4e", 0, 0.0509, 0.25], ["I", "4e", 0, 0.6609, 0.25], ["Br", "8f", 0.1713, 0.1615, 0.0594], ["Br", "8f", 0.2283, 0.0465, 0.5885]], "relaxed_in": "r²SCAN+rVV10", "starting_structure": "a calculated one from the Alexandria database"}, "values": {"filled_shells": {"Tl 6s": {"electrons_per_atom": 1.2, "centre_eV": -6.04, "lower_mark_eV": -10.3, "upper_mark_eV": -4.7}, "Tl 6p": {"electrons_per_atom": 1.4, "centre_eV": null, "lower_mark_eV": null, "upper_mark_eV": -2.2}, "I 5p": {"electrons_per_atom": 4.8, "centre_eV": -1.45, "lower_mark_eV": -4.4, "upper_mark_eV": -0.1}, "Br 4p": {"electrons_per_atom": 5.2, "centre_eV": -1.98, "lower_mark_eV": -4.3, "upper_mark_eV": -0.8}}, "shares_within_0.3_eV_of_the_valence_band_top_percent": {"I 5p": 59, "Br 4p": 39, "Tl 6s": 1, "the rest": 1}, "shares_within_0.3_eV_of_the_conduction_band_bottom_percent": {"Br 4p": 55, "Tl 6s": 39, "I 5p": 3, "the rest": 3}, "shares_of_the_highest_filled_state_percent": {"I 5p": 55, "Br 4p": 44, "the rest": 1}, "shares_of_the_lowest_empty_state_percent": {"Br 4p": 54, "Tl 6s": 41, "I 5p": 1, "the rest": 4}}, "ground_state": {"method": "r²SCAN+rVV10", "program": "our DFT code", "energy_above_hull_meV_per_atom": 45, "magnetic_order": "none"}, "notes_on_the_results": {"notes": ["Part of Tl 6p lies far down, among the s bands, which pull its lower mark down to −14.7 eV, and can pull its centre too, which comes out at −6.63 eV, so neither is given as a value.", "The remaining notes are on the crystal's structure and ground state.", "The crystal's relaxation moved far from the starting structure."]}, "run_times": {"this_property": ["Our DFT code, r²SCAN+rVV10 single point with density of states (12 atoms, 4×4×4 k-mesh, 8×8×8 k-mesh for the density of states): 23 s on 16 vCPUs (AMD EPYC)."]}}